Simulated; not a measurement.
{"formula": "CsNBr", "space_group": "P-3m1", "property": "relaxed structure and formation energy", "method": {"name": "r²SCAN+rVV10", "program": "dft"}, "notes": ["DFT took every step of the relaxation. No distortion of lower symmetry was looked for, except any that an order of spins or orbitals brings, so the crystal may be unstable against one.", "The hull is built from a list of measured and predicted phases of these elements, in the same method. Most of those were relaxed by a learned potential and then loosely by DFT, which in a few left the potential's cell as it was.", "The formation energy is relative to bcc Cs, N₂ molecules and solid Br₂.", "Our list of phases has no other structure of this formula, so none was compared.", "The gap in r²SCAN+rVV10 is typically 20 to 30% too narrow, by our tests."], "values": {"formation_energy_eV_per_atom": -1.328, "energy_above_hull_meV_per_atom": 61, "cohesive_energy_eV_per_atom": 3.68, "band_gap_eV": 4.21, "gap_is_direct": false, "least_direct_gap_eV": 4.29, "density_g_per_cm3": 3.21, "volume_Å3_per_atom": 39.1, "magnetic_order": "none", "dimensions_of_bonding": 3, "is_polar": false, "nearest_neighbours_Å": {"N–N": 1.1, "Cs–Br": 3.55}, "neighbours": {"Cs": "5 Br (3 at 3.55 and 2 at 3.59 Å) and 3 N at 3.77 Å [3 more N at 4.27 Å]", "N": "1 N at 1.10 Å and 3 Cs at 3.77 Å", "Br": "5 Cs (3 at 3.55 and 2 at 3.59 Å)"}, "lowest_mixture_of_other_formulas": [{"formula": "CsBr", "space_group": "Pm-3m", "share_of_atoms": 0.667, "formation_energy_eV_per_atom": -2.06, "structure_is_from": "the Materials Project"}, {"formula": "N2", "space_group": "P4_2/mnm", "share_of_atoms": 0.333, "formation_energy_eV_per_atom": -0.047, "structure_is_from": "the Materials Project"}], "energy_above_that_mixture_meV_per_atom": 61}, "structure": {"cell": {"a": 6.145, "c": 7.174}, "sites": [["Cs", "2d", "1/3", "2/3", 0.2446], ["N", "2c", 0, 0, 0.4237], ["Br", "2d", "1/3", "2/3", 0.7446]], "relaxed_in": "r²SCAN+rVV10", "before_relaxation": {"source": "a calculated one from the Open Quantum Materials Database", "space_group": "C2/m", "cell": {"a": 10.684, "b": 6.28, "c": 7.173, "beta": 90.01}, "sites": [["Cs", "4i", 0.1684, 0, 0.2437], ["N", "4i", 0.496, 0, 0.4224], ["Br", "4i", 0.1678, 0, 0.747]]}}, "notes_on_the_results": {"notes": ["The crystal's relaxation began in space group C2/m with 6 atoms in the primitive cell, and ended within 0.03 Å of the higher symmetry of space group P-3m1.", "No moments survive from a start with parallel spins.", "The band gap is indirect, from Γ to a point near k = (0.16, 0.15, 0.49). The least direct gap lies at a point near k = (0.14, 0.14, 0). Here k is in the reciprocal axes of the conventional cell."], "on_the_method": {"known_error": "On compounds with a large volume per atom in our tests, it missed measured formation enthalpies by 0.06 eV per atom and volumes by 1.7% on average. Its competing phases and elements may have used any of our builds. Put on one zero, their energies agreed within 0.13 meV per atom in nine of ten, but about one magnetic run in fifty ended in another state."}}, "run_times": {"relaxation_and_ground_state": ["The learned potential PET-MAD, first guess at the structure, which DFT may not use (6 atoms): 12 s on 4 vCPUs (AMD EPYC).", "r²SCAN+rVV10 single point, 2 runs (6 atoms, 48 k-points, spin-polarised): 9 s each on 4 vCPUs (Intel Xeon).", "r²SCAN+rVV10 relaxation, 4 runs (6 atoms): from 10 s (36 k-points, 5 steps) to 24 s (48 k-points, 7 steps) on 4 vCPUs (Intel Xeon), summing to 69 s.", "r²SCAN+rVV10 relaxation, 2 runs (6 atoms, 180 k-points, 2 steps): 7 to 8 s each on 16 vCPUs.", "r²SCAN+rVV10 single point with band energies, 3 runs (6 atoms, 48 k-points): from 14 s (bands at 34 k-points) to 24 s (bands at 91 k-points) on 4 vCPUs (Intel Xeon), summing to 55 s.", "Together these used 14 vCPU-minutes."]}}